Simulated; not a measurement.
{"formula": "NaSrRuO4", "space_group": "I4mm", "property": "refractive index and optical absorption", "method": {"name": "r²SCAN by independent particles, moved to HSE06's gap, without excitons, local fields, phonons or spin–orbit coupling", "program": "dft", "known_error": "We have no test on magnets, and in our tests on 54 other crystals with direct gaps over 1.2 eV, it missed the refractive index measured below the gap by 3% on average."}, "notes": ["The onsets share the error of HSE06's gap. In our one test on a magnet of a 4d or 5d metal HSE06's gap was about 2 eV wider than the measured one, and in 44 magnetic insulators of 3d metals it missed by 0.7 eV on average.", "The remaining notes are on the crystal's structure and ground state.", "r²SCAN can choose the wrong magnetic order, or give one to a crystal that really has none."], "caution": "Some of these results are doubtful; see the notes after them.", "structure": {"cell": {"a": 3.839, "c": 12.424}, "sites": [["Na", "2a", 0, 0, 0], ["Sr", "2a", 0, 0, 0.3013], ["Ru", "2a", 0, 0, 0.6454], ["O", "2a", 0, 0, 0.494], ["O", "2a", 0, 0, 0.8076], ["O", "4b", 0, 0.5, 0.1526]], "relaxed_in": "r²SCAN", "starting_structure": "a calculated one from the Alexandria database"}, "values": {"refractive_index_at_long_wavelengths": 2.46, "electronic_permittivity": 6.04, "refractive_index_at_589_nm": 2.81, "refractive_index_at_589_nm_by_polarisation": {"across c": 2.92, "along c": 2.57}, "birefringence_at_long_wavelengths": 0.128, "birefringence_at_589_nm": 0.346, "abbe_number": null, "onset_of_direct_absorption_at_1_per_μm_eV": 2.52, "onset_above_band_gap_eV": 0.61, "onset_of_direct_absorption_at_10_per_μm_eV": 2.73, "direct_absorption_at_589_nm_per_μm": 0.83, "efficiency_of_an_ideal_solar_cell_0.5_μm_thick_by_direct_absorption_percent": 15.3}, "ground_state": {"method": "r²SCAN", "program": "dft", "energy_above_hull_meV_per_atom": 47, "magnetic_order": "antiferromagnetic"}, "notes_on_the_results": {"notes": ["Every transition is moved up by 1.22 eV, which makes the least direct gap 1.91 eV, as in HSE06. That is also its band gap.", "The transition across r²SCAN's least direct gap is weak: its Kane energy 2|p|²/m is 0.09 eV, as a mean over polarisations (0.13 across c and 0.00 along c). That is summed over the 2 transitions within about 0.03 eV of the lowest. The first transition at that point whose mean Kane energy is 1 eV or more lies 1.29 eV higher.", "Direct absorption that is under 1 per μm, but can still matter in a thick piece, begins at the least direct gap of 1.91 eV.", "Some polarisation reaches 1 per μm at 2.05 eV, but from 2.18 to 2.47 eV none does, and only at 2.59 eV do they all. By axis, it is first reached at 2.06 eV across c and 2.59 eV along c. In between, the strongest absorption falls back to 0.67 per μm, at 2.35 eV.", "Up to 9 eV, the mean ε₂, smoothed by 0.1 eV, has peaks of 12 at 2.9 eV, 12 at 4.2 eV and 4.7 at 8.5 eV.", "Light of 589 nm lies above the direct gap, so the index there is the real part of a complex one, which we haven't tested and which can change fast with the wavelength. The mean index rises by 0.5854 from 656 to 486 nm, for an Abbe number of 3.1, which doesn't count, since the crystal absorbs at or near those wavelengths.", "Sunlight (AM1.5G) offers 16.7 mA/cm² above the band gap of 1.91 eV, of which a film 500 nm thick on a mirror, with no reflection at its front, absorbs 10.4. With only the radiative loss of a perfect absorber with that gap, a film's efficiency would be 15.3%. That is as uncertain as the absorption near the edge.", "The shift exceeds the gap that it corrects, so the strength of the absorption near the edge is uncertain. Where that absorption is strong, the index is uncertain too, even at long wavelengths. In a magnet one shift for all transitions is crude, and those within an ion's own shell, which colour many such crystals, are missing.", "The order of its spins splits polarisations that the given structure makes alike, so the spread of the onsets is unsure, and the birefringence may owe something to that order.", "A weaker band lies below the main absorption, and the onset at 1 per μm may be either's.", "The remaining notes are on the crystal's structure and ground state.", "Without a U, the gap in r²SCAN of a compound with moments on an open d shell can be several times too narrow.", "The ground state leaves out spin–orbit coupling, which is strong on Ru, and can change or remove the moments, and with them the order and any gap."]}, "run_times": {"this_property": ["HSE06 single point with band energies (14 atoms, 36 k-points, bands at 5 k-points, spin-polarised): 58 s on 16 vCPUs (Intel Xeon).", "r²SCAN single point with independent-particle optics (14 atoms, 200 k-points, 100-point k-mesh for the optics, 120 bands, k·p interpolation between the k-points, spin-polarised): 44 s on 16 vCPUs (Intel Xeon).", "r²SCAN single point with independent-particle optics (14 atoms, 200 k-points, 1 k-point for the optics, 39 empty bands, spin-polarised): 21 s on 16 vCPUs (Intel Xeon).", "Together these used 33 vCPU-minutes."]}}